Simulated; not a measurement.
{"formula": "VOBr2", "space_group": "Immm", "property": "relaxed structure and formation energy", "method": {"name": "r²SCAN+U+rVV10 (U = 1 eV on V)", "program": "dft", "known_error": "On oxides and halides with a U in our tests, it missed measured formation enthalpies by 0.03 eV per atom and volumes by 2% on average. Its competing phases and elements may have used one too. Put on one zero, their energies agreed within 0.13 meV per atom in nine of ten, but about one magnetic run in fifty ended in another state."}, "notes": ["A learned potential took the relaxation's first steps, and DFT finished it. No distortion of lower symmetry was looked for, except any that an order of spins or orbitals brings, so the crystal may be unstable against one.", "The hull is built from a list of measured and predicted phases of these elements, in the same method. Most of those were relaxed by a learned potential and then loosely by DFT, which in a few left the potential's cell as it was.", "The energies of the metals with a U, and of O₂, F₂ and Cl₂, each have a shift that is fitted to measured formation enthalpies.", "The formation energy is relative to V's fitted energy, O₂'s fitted energy and solid Br₂.", "A real form can lie above another if it is made at high pressure or temperature. DFT can also misrank two forms, as r²SCAN puts rutile above anatase, and hcp Co above bcc.", "In our tests on five chlorides and bromides, the gap in r²SCAN with a U was up to 1.5 eV too narrow.", "r²SCAN+U+rVV10 can choose the wrong magnetic order, or give one to a crystal that really has none.", "A U can give moments to a compound with one d electron that really has none, as it does the metal SrVO₃, and VO₂, whose ions really pair."], "caution": "Some of these results are doubtful; see the notes after them.", "values": {"formation_energy_eV_per_atom": -1.447, "energy_above_hull_meV_per_atom": 26, "band_gap_eV": 0.36, "gap_is_direct": false, "least_direct_gap_eV": 0.4, "density_g_per_cm3": 4.51, "volume_Å3_per_atom": 20.86, "magnetic_order": "ferromagnetic", "kind_of_order_is_decided_in_this_method": false, "net_moment_μB_per_formula_unit": 1.0, "dimensions_of_bonding": 2, "is_polar": false, "nearest_neighbours_Å": {"V–O": 1.79, "V–Br": 2.55}, "neighbours": {"V": "2 O at 1.79 Å (180° apart) and 4 Br at 2.55 Å [VO₂Br₄ octahedron]", "O": "2 V at 1.79 Å (180° apart)", "Br": "2 V at 2.55 Å (92° apart)"}, "shortest_distances_of_other_pairs_Å": {"V–V": 3.59}, "lowest_mixture_of_other_formulas": [{"formula": "VBr3", "space_group": "P-1", "share_of_atoms": 0.5, "formation_energy_eV_per_atom": -1.048, "structure_is_by_analogy": true}, {"formula": "VO2", "space_group": "P2_1/c", "share_of_atoms": 0.375, "formation_energy_eV_per_atom": -2.473, "structure_is_from": "our own calculations"}, {"formula": "Br2", "share_of_atoms": 0.125}], "energy_above_that_mixture_meV_per_atom": 4}, "structure": {"cell": {"a": 3.587, "b": 3.651, "c": 12.743}, "sites": [["V", "2a", 0, 0, 0], ["O", "2b", 0, 0.5, 0.5], ["Br", "4j", 0.5, 0, 0.3606]], "relaxed_in": "r²SCAN+U+rVV10 (U = 1 eV on V)", "before_relaxation": {"source": "a calculated one from the Materials Project", "space_group": "Immm", "cell": {"a": 3.604, "b": 3.667, "c": 13.143}, "sites": [["V", "2a", 0, 0, 0], ["O", "2b", 0, 0.5, 0.5], ["Br", "4j", 0.5, 0, 0.3653]]}}, "notes_on_the_results": {"notes": ["Through its 2 O and 4 Br, V shares edges with 2 V, and corners with 2 V (V–O–V 180°).", "The strongest bonds, judged by their lengths, form layers, and the shortest contact between those is Br–Br at 3.81 Å.", "The crystal lies 26 meV per atom above another structure of this formula, one built by analogy with a form of NbOBr₂, in space group Imm2. That structure has a formation energy of −1.473 eV per atom and 21.3 Å³ per atom, and is listed with 4 atoms in its primitive cell. On its own mesh of k-points, that structure's gap is 1.6 eV in r²SCAN+U+rVV10 (a full calculation may find another magnetic order, and a gap that differs by about 1 eV).", "The relaxed crystal is itself among the listed phases, one from the Materials Project, and the Materials Project or the COD lists a sample in its space group.", "The magnetic order is undecided, since the lowest states are too close to rank with confidence.", "Occupations of the d shells' natural orbitals, out of 1 for each spin, with U = 1 eV on V: V, majority 0.99, 0.37, 0.32, 0.30 × 2 and minority 0.31, 0.29, 0.20, 0.19, 0.06.", "The electrons with a U may settle in several states, and this is the lowest that a search found in this cell.", "The band gap is indirect, from Γ to the zone-boundary point k = (0, 0.5, 0.5). Both edges of the gap belong to the majority spin. The least direct gap within one spin lies at a point near k = (0, 0.51, 0.12). Here k is in the reciprocal axes of the conventional cell."]}, "run_times": {"relaxation_and_ground_state": ["r²SCAN+U+rVV10 single point, 14 runs: from 4 s (4 atoms, 240 k-points, light settings) to 15 s (4 atoms, 512 k-points, spin-polarised) on 4 vCPUs (AMD EPYC), summing to 2.0 min.", "r²SCAN+U+rVV10 single point (16 atoms, 128 k-points, spin-polarised, light settings): 12 s on 16 vCPUs (AMD EPYC).", "r²SCAN+U+rVV10 search for the lowest filling of the orbitals, 2 runs (4 atoms, spin-polarised, light settings): 6 s (25 k-points) and 6 s (32 k-points) on 4 vCPUs (AMD EPYC).", "r²SCAN+U+rVV10 relaxation, 3 runs (spin-polarised): from 7 s (4 atoms, 480 k-points, 3 steps) to 10 s (4 atoms, 240 k-points, 8 steps) on 16 vCPUs (AMD EPYC), summing to 26 s.", "r²SCAN+U+rVV10 relaxation (4 atoms, 240 k-points, spin-polarised, 2 steps): 9 s on 4 vCPUs (AMD EPYC).", "r²SCAN+U+rVV10 single point with band energies (4 atoms, 480 k-points, bands at 249 k-points, spin-polarised): 8 s on 16 vCPUs (AMD EPYC).", "r²SCAN+U+rVV10 single point with band energies (4 atoms, 480 k-points, bands at 21 k-points, spin-polarised): 13 s on 4 vCPUs (AMD EPYC).", "Together these used 23 vCPU-minutes."]}}